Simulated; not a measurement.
{"material": "amorphous Ge₄₈Se₂₇Te₂₅", "family": "infrared chalcogenide glasses", "design": {"base": "Ge", "second": "Se", "second_percent": 27, "third": "Te", "third_percent": 25, "fourth": null, "fourth_percent": 0}, "nominal_atomic_percent": {"Ge": 48.0, "Se": 27.0, "Te": 25.0}, "method": "One cell of this glass, which learned potentials quenched from the melt and DFT then relaxed. One cell's values scatter about the glass's. The melts were cooled under a load, which was chosen to bring six trial glasses near their measured densities. So fast a quench leaves more disorder than a real glass has, and the composition may really crystallise or unmix. VASP then calculated the cells in r²SCAN+rVV10 at one k-point, without spin. A cell counts as relaxed if no force is over 0.15 eV/Å. A learned potential proposes how the ions follow a strain or a field, and directions in which it slides are pinned. That can leave one cell's modulus a fifth too high. The moduli are Voigt's averages, an upper bound. Neighbours are counted within 0.4 Å of the sum of their covalent radii but not across four-membered rings, and their means are over the atoms. The mean bond length averages each kind of bond's median. The formation energy is from the elements' crystals and molecules, whose runs had their own cutoff and k-meshes, with no correction. The electrons' responses are plain r²SCAN's. The spectrum is of independent electrons on a finer mesh, with the empty bands raised by HSE06's shift. Tauc's line is fitted where α is 100,000 to 400,000 per cm. The index is at 1550 nm, from that spectrum alone. The index leaves out the defects' absorption, below the Tauc gap or under 0.25 eV in r²SCAN. A nearly gapless cell's index can be a fifth from the others'.", "check_against_measurements": {"summary": "Against measurements on chalcogenide films and glasses, this method's mean error, and its root-mean-square error in a change, were: density 3% low and 4% (32 cases, and 1 with no value); Young's modulus 14% low and 20% (32 cases); index 7% high and 11% (18 cases); dielectric constant κ 4% high and 24% (8 cases, and 2 with no value); Tauc gap 22% low and 29% (27 cases). Over amorphous materials of all sorts, they were 1% high and 2% for 50 bond lengths, and 1% high and 13% for 53 coordination numbers. Between like materials the Tauc gap did no better than predicting no change. There were too few cases to judge dielectric constant κ. No formation energy or thermal conductivity was compared.", "properties": {"density": {"bar": "met", "least_change_taken_as_resolved": "10%"}, "Young's modulus": {"bar": "missed, with an error in a change of 20%, against a bar of 13% and 44% for predicting no change", "least_change_taken_as_resolved": "22%"}, "refractive index": {"bar": "missed, with an error in a change of 11%, against a bar of 3.5% and 22% for predicting no change", "least_change_taken_as_resolved": "13%"}, "mean bond length": {"bar": "missed, with an error in a change of 2.7% among films, against a bar of 2% and 22% for predicting no change", "least_change_taken_as_resolved": "4%"}, "mean coordination number": {"bar": "missed, with an error in a change of 13% (15% among films), against a bar of 10% and 69% for predicting no change", "least_change_taken_as_resolved": "17%"}}, "failed": {"Tauc gap, between like materials": "an error in a change of 29%, against a bar of 9% and 24% for predicting no change"}}, "atoms_in_the_cell": {"Ge": 48, "Se": 27, "Te": 25}, "density_g_per_cm3": 5.096, "youngs_modulus_gpa": 27.413, "mean_coordination": 2.96, "mean_bond_length_angstrom": 2.579, "formation_energy_ev_per_atom": -0.033, "static_dielectric_constant": 27.575, "refractive_index": 4.314, "tauc_gap_ev": 0.576, "bulk_modulus_gpa": 22.367, "shear_modulus_gpa": 10.578, "electronic_dielectric_constant": 14.69, "hse06_gap_between_levels_at_gamma_ev": 0.805, "failures": [], "structure_from_the_learned_potential": {"cubic_cell_side_angstrom": 14.193, "positions_angstrom": {"Ge": [[7.702, 7.79, 5.703], [9.484, 6.548, 0.774], [4.874, 8.983, 1.554], [1.716, 10.835, 4.937], [4.064, 4.289, 3.702], [13.909, 7.349, 5.845], [9.078, 4.817, 13.132], [9.512, 7.733, 7.496], [2.156, 0.329, 0.611], [6.484, 5.02, 11.432], [8.893, 10.038, 12.008], [11.207, 1.373, 7.317], [8.061, 3.543, 8.246], [7.625, 1.789, 12.503], [5.041, 0.276, 8.823], [8.284, 13.818, 11.113], [6.239, 4.299, 6.726], [12.672, 3.558, 7.234], [13.077, 6.053, 9.876], [11.694, 8.5, 6.486], [13.926, 0.044, 11.777], [2.282, 8.039, 8.857], [0.664, 5.879, 13.475], [9.88, 5.322, 8.412], [9.921, 11.326, 7.93], [8.237, 0.669, 4.222], [7.128, 10.177, 4.946], [1.584, 0.241, 9.995], [0.526, 11.464, 0.971], [6.052, 8.061, 10.069], [11.974, 0.352, 4.993], [1.682, 7.804, 2.592], [12.898, 14.107, 2.641], [0.718, 2.274, 0.195], [5.517, 0.376, 2.084], [12.375, 8.219, 12.93], [1.555, 4.394, 1.014], [1.522, 0.965, 6.019], [8.136, 6.204, 3.808], [5.197, 11.913, 12.225], [10.074, 3.145, 2.026], [10.261, 12.85, 9.869], [9.298, 11.209, 5.502], [11.256, 13.369, 13.003], [5.333, 12.138, 2.802], [3.455, 11.063, 10.489], [0.208, 9.758, 13.204], [2.776, 3.405, 9.494]], "Se": [[7.289, 6.932, 1.698], [12.043, 0.062, 9.142], [4.423, 9.541, 8.83], [11.611, 11.494, 11.379], [9.92, 2.666, 12.496], [9.884, 12.944, 4.021], [11.492, 4.287, 9.966], [6.71, 2.954, 10.193], [0.131, 5.804, 7.843], [10.852, 4.932, 6.233], [10.19, 2.226, 4.25], [0.93, 5.811, 11.112], [12.542, 6.031, 13.902], [4.425, 0.7, 0.014], [8.518, 6.249, 11.23], [1.484, 12.973, 13.129], [1.166, 9.132, 6.849], [0.382, 2.444, 12.064], [6.439, 12.577, 10.072], [3.677, 11.198, 1.395], [8.477, 9.556, 8.722], [7.029, 10.375, 2.49], [0.864, 1.91, 8.396], [6.787, 4.224, 13.657], [3.694, 1.282, 10.736], [10.558, 9.397, 4.526], [3.747, 8.109, 3.668]], "Te": [[2.874, 12.7, 8.434], [4.326, 1.508, 4.076], [4.063, 4.684, 1.015], [6.84, 3.893, 4.144], [4.266, 6.129, 10.93], [12.39, 10.638, 7.769], [12.042, 12.053, 1.099], [12.432, 1.87, 0.932], [14.074, 9.548, 3.296], [6.183, 9.376, 12.497], [0.597, 5.478, 3.179], [5.113, 11.82, 5.414], [13.847, 2.562, 4.864], [2.094, 8.054, 14.075], [8.531, 12.379, 13.355], [11.76, 8.211, 10.375], [14.136, 12.852, 5.997], [10.67, 5.836, 3.027], [3.973, 3.067, 7.077], [1.331, 13.675, 2.964], [8.558, 1.052, 7.576], [10.248, 9.024, 0.118], [7.924, 1.034, 1.436], [1.001, 9.985, 10.589], [5.58, 6.799, 6.862]]}}, "structure_relaxed_by_dft": {"cubic_cell_side_angstrom": 14.211, "positions_angstrom": {"Ge": [[7.798, 7.854, 5.67], [9.537, 6.558, 0.795], [4.958, 9.041, 1.615], [2.226, 10.401, 4.497], [4.054, 4.298, 3.69], [13.946, 7.523, 5.75], [9.129, 4.898, 13.108], [9.562, 7.721, 7.462], [2.159, 0.164, 0.61], [6.538, 4.975, 11.353], [8.851, 10.051, 12.057], [11.323, 1.357, 7.384], [8.086, 3.581, 8.182], [7.683, 1.801, 12.906], [5.053, 0.319, 8.92], [8.3, 13.931, 11.206], [6.199, 4.31, 6.724], [12.731, 3.612, 7.233], [13.127, 6.067, 9.826], [11.708, 8.617, 6.453], [13.884, 14.194, 11.791], [2.406, 8.088, 8.627], [0.737, 5.796, 13.422], [9.929, 5.341, 8.353], [9.852, 11.344, 7.934], [8.267, 0.735, 4.434], [6.675, 10.194, 5.272], [1.56, 0.261, 10.055], [0.431, 11.33, 1.127], [6.099, 8.093, 10.008], [12.133, 0.304, 5.117], [1.579, 7.725, 2.417], [12.909, 14.108, 2.704], [0.772, 2.149, 0.156], [5.489, 0.397, 2.012], [12.453, 8.174, 12.897], [1.644, 4.28, 0.959], [1.543, 1.059, 6.143], [8.279, 6.134, 3.917], [5.181, 11.965, 12.308], [10.074, 3.188, 2.088], [10.236, 12.806, 9.954], [9.029, 11.198, 5.566], [11.197, 13.362, 13.12], [5.184, 12.214, 2.745], [3.454, 11.037, 10.539], [0.252, 9.726, 13.195], [2.758, 3.454, 9.499]], "Se": [[7.405, 6.927, 1.784], [12.075, 14.165, 9.184], [4.514, 9.622, 8.799], [11.606, 11.481, 11.532], [9.984, 2.737, 12.638], [9.849, 13.008, 4.255], [11.55, 4.269, 9.914], [6.829, 2.914, 10.147], [0.152, 5.933, 7.776], [10.923, 4.942, 6.193], [10.222, 2.272, 4.298], [0.972, 5.845, 11.056], [12.651, 5.995, 13.905], [4.4, 0.751, 14.157], [8.529, 6.311, 11.197], [1.483, 12.928, 13.059], [1.279, 9.355, 6.71], [0.328, 2.404, 12.065], [6.432, 12.671, 10.143], [3.689, 11.201, 1.196], [8.594, 9.453, 8.85], [6.888, 10.431, 2.736], [0.789, 1.96, 8.486], [6.855, 4.292, 13.652], [3.662, 1.328, 10.831], [10.493, 9.522, 4.543], [3.558, 8.267, 3.745]], "Te": [[2.913, 12.745, 8.514], [4.313, 1.536, 4.001], [4.129, 4.764, 1.002], [6.811, 3.873, 4.138], [4.317, 6.1, 10.851], [12.366, 10.751, 7.731], [11.981, 12.067, 1.215], [12.504, 1.905, 1.046], [13.779, 9.259, 2.908], [6.127, 9.39, 12.526], [0.696, 5.326, 3.15], [4.38, 12.176, 5.224], [13.838, 2.595, 4.874], [2.196, 7.983, 14.004], [8.466, 12.381, 13.456], [11.798, 8.206, 10.337], [0.045, 12.984, 5.982], [10.817, 5.816, 2.973], [3.917, 3.108, 7.04], [1.315, 13.526, 3.057], [8.652, 1.056, 7.553], [10.313, 8.971, 0.094], [7.957, 1.066, 1.511], [1.01, 9.926, 10.531], [5.705, 6.831, 6.958]]}}, "run_times": ["melt and quench on a learned NEP in LAMMPS, and an anneal on PET-MAD-S 1.6, 6 runs (100 atoms): 1,049 to 1,143 s each on 4 vCPUs (AMD EPYC).", "r²SCAN+rVV10 relaxation in VASP, 6 runs (100 atoms): 428 to 808 s each on 16 vCPUs (AMD EPYC, Intel Xeon).", "r²SCAN response to a field in VASP, 4 runs (100 atoms): 1,419 to 2,614 s each on 16 vCPUs (AMD EPYC, Intel Xeon).", "r²SCAN+rVV10 force constants in VASP, 4 runs (100 atoms): 515 to 632 s each on 16 vCPUs (AMD EPYC, Intel Xeon).", "r²SCAN+rVV10 elastic constants in VASP, 6 runs (100 atoms): 758 to 1,431 s each on 16 vCPUs (AMD EPYC, Intel Xeon).", "HSE06 levels in VASP, 4 runs (100 atoms): 149 to 218 s each on 16 vCPUs (AMD EPYC, Intel Xeon).", "r²SCAN optical spectrum in VASP, 4 runs (100 atoms): 401 to 683 s each on 16 vCPUs (AMD EPYC, Intel Xeon)."]}